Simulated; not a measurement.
{"formula": "Pb3Bi2S6", "space_group": "Cmcm", "property": "relaxed structure and ground state", "method": {"name": "LAK", "program": "VASP 6.6.1", "in_general": "The crystal is relaxed with density functional theory in VASP, a plane-wave PAW code, using LAK, a meta-GGA functional, with spin. DFT starts from a learned potential's guess (PET-MAD or PET-OMat) where that lies near the starting structure, and from the starting structure too where the guess goes far. A few collinear magnetic orders are tried wherever a moment survives, and the relaxation keeps the starting symmetry unless such an order lowers it. All this is at 0 K, for perfectly ordered crystals, without zero-point energy, spin–orbit coupling, a Hubbard U or long-range dispersion forces. VASP gives the energies, forces and stresses, and our own optimiser moves the atoms and the cell, with the stress corrected for the finite cutoff.", "caveats": ["Spin–orbit coupling, which is left out, may narrow or close this gap. In our tests on 266 insulators with bismuth, pooled over methods from PBE and r²SCAN to hybrids and G₀W₀, it took 0.45 eV off the gap in the median, and up to 1.7.", "The real crystal has Pb and Bi mixed almost equally on two sites. This is an ordered model of it, with Bi on the one that it seems to prefer."]}, "values": {"volume_Å3_per_atom": 28.07, "density_g_per_cm3": 6.63, "formation_energy_eV_per_atom": -0.57, "band_gap_eV": 1.36, "least_direct_gap_eV": 1.36, "magnetic_order": "none"}, "structure": {"cell": {"a": 4.196, "b": 13.878, "c": 21.209}, "sites": [["Pb", "4c", 0, 0.1918, 0.25], ["Bi", "8f", 0, 0.0866, 0.6332], ["Pb", "8f", 0, 0.3605, 0.5498], ["S", "4a", 0, 0, 0], ["S", "4c", 0, 0.8312, 0.25], ["S", "8f", 0, 0.2707, 0.1073], ["S", "8f", 0, 0.4586, 0.6628]], "relaxed_in": "LAK", "starting_structure": "a guess, made by exchanging Pb and Bi on two sites of an entry of the Crystallography Open Database", "before_relaxation": {"space_group": "Cmcm", "cell": {"a": 4.09, "b": 13.58, "c": 20.51}, "sites": [["Pb", "4c", 0, 0.1632, 0.25], ["Bi", "8f", 0, 0.082, 0.6428], ["Pb", "8f", 0, 0.3622, 0.5441], ["S", "4a", 0, 0, 0], ["S", "4c", 0, 0.81, 0.25], ["S", "8f", 0, 0.275, 0.087], ["S", "8f", 0, 0.457, 0.673]]}}, "notes_on_the_results": {"notes": ["Relaxed Pb₃Bi₂S₆: space group Cmcm, 22 atoms in the primitive cell, 28.07 Å³ per atom, 6.63 g/cm³", "Neighbours: Pb1 has 4 S (2 at 2.85 and 2 at 3.22 Å, the nearest two 95° apart) [PbS₄, all to one side, with angles of 77, 95 and 140°; 4 more S at 3.49 Å]. Bi has 6 S at 2.73 to 3.07 Å [BiS₆ octahedron, uneven bonds, angles 84 to 96°]. Pb2 has 5 S (1 at 2.76, 2 at 3.03 and 2 at 3.04 Å) [PbS₅ square pyramid; 1 more S at 3.56 Å]. S1 has 4 Pb at 3.04 Å and 2 Bi at 3.07 Å. S2 has 2 Bi at 2.73 Å and 2 Pb at 2.85 Å. S3 has 2 Bi at 2.94 Å and 3 Pb (2 at 3.03 and 1 at 3.22 Å). S4 has 1 Pb at 2.76 Å and 2 Bi at 2.82 Å.", "DFT ends in this structure both from the starting structure and from a learned potential's guess.", "Formation energy: −0.570 eV per atom, from fcc Pb (space group Fm-3m), rhombohedral Bi (space group R-3m) and orthorhombic S₈ (space group Fddd).", "Magnetism: no moments survive from a start with parallel spins.", "Band gap (LAK): 1.36 eV, direct, at the zone-boundary point k = (0, 1, 0). Spin–orbit coupling, which is left out, may narrow or close this gap. In our tests on 266 insulators with bismuth, pooled over methods from PBE and r²SCAN to hybrids and G₀W₀, it took 0.45 eV off the gap in the median, and up to 1.7. Here k is in the reciprocal axes of the conventional cell."]}, "run_times": {"this_calculation": ["The learned potential PET-MAD, first guess at the structure, which DFT may not use (22 atoms): 9 s on 4 vCPUs (Intel Xeon).", "VASP, LAK single point, 2 runs (22 atoms, 12 k-points, spin-polarised, light settings): 13 to 15 min each on 4 vCPUs (AMD EPYC).", "The learned potential PET-OMat, finite-difference Hessian to precondition DFT's relaxation, 6 runs (22 atoms): 8 to 16 s each on 4 vCPUs (AMD EPYC), summing to 81 s.", "VASP, LAK relaxation, 6 runs (22 atoms): from 12 min (12 k-points, 4 steps) to 45 min (40 k-points, 8 steps) on 16 vCPUs (AMD EPYC), summing to 2.0 h.", "VASP, LAK single point with band energies (22 atoms, 24 k-points, bands at 64 k-points): 31 min on 16 vCPUs (AMD EPYC).", "Together these used 43 vCPU-hours."]}}